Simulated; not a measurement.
{"formula": "Sr3InP3", "space_group": "Pnma", "property": "dielectric response", "method": {"name": "r²SCAN perturbation theory for the field, and r²SCAN+rVV10 finite displacements for the vibrations, at 0 K", "program": "dft", "known_error": "In our tests against measurements, in r²SCAN, electronic permittivities of main-group and closed-shell compounds were typically 4% too high (65 crystals), and static ones under 20 were 4% off (85, mostly measured at room temperature)."}, "notes": ["In our tests on crystals that have gaps under 1.5 eV and no Pb or Bi, the electronic permittivity was up to 40% off.", "The indices and the reflectance, at normal incidence, hold well below the gap and above the vibrations, and the polarisability is by Clausius and Mossotti's relation. A single permittivity is a mean over directions, and the single index and the reflectance follow from the mean electronic permittivity. The principal indices are listed lowest first, and the birefringence is their spread.", "Tensors have x along a and y in the plane of a and b, and a Born tensor is that of the atom at its site's listed position, with a row for each direction of the field. An element's sites are numbered in the structure's order.", "The listed frequencies are harmonic, at Γ and transverse, with each degenerate set given once. Stability away from Γ wasn't calculated."], "caution": "Some of these results are doubtful; see the notes after them.", "structure": {"cell": {"a": 12.818, "b": 4.324, "c": 13.825}, "sites": [["Sr", "4c", 0.0737, 0.25, 0.1045], ["Sr", "4c", 0.2742, 0.25, 0.2935], ["Sr", "4c", 0.3562, 0.25, 0.003], ["In", "4c", 0.0526, 0.25, 0.7018], ["P", "4c", 0.0467, 0.25, 0.3564], ["P", "4c", 0.0952, 0.25, 0.885], ["P", "4c", 0.2416, 0.25, 0.6281]], "relaxed_in": "r²SCAN+rVV10", "starting_structure": "a measured one from the Crystallography Open Database"}, "values": {"static_permittivity": 15.9, "electronic_permittivity": 7.86, "ionic_permittivity": 8.07, "refractive_index": 2.8, "principal_refractive_indices": [2.737, 2.794, 2.875], "birefringence": 0.138, "reflectance_below_the_gap": 0.225, "electronic_polarisability_Å3_per_formula_unit": 31.8, "static_permittivity_tensor": [[15.2, 0, 0], [0, 15.4, 0], [0, 0, 17.1]], "electronic_permittivity_tensor": [[7.49, 0, 0], [0, 8.27, 0], [0, 0, 7.8]], "born_charges_e": [{"site": "Sr1", "mean": 2.54, "tensor": [[2.8, 0, -0.16], [0, 2.25, 0], [-0.53, 0, 2.55]]}, {"site": "Sr2", "mean": 2.11, "tensor": [[2.2, 0, -0.3], [0, 2.31, 0], [-0.02, 0, 1.83]]}, {"site": "Sr3", "mean": 2.36, "tensor": [[1.98, 0, -0.3], [0, 2.41, 0], [0.05, 0, 2.68]]}, {"site": "In", "mean": 2.21, "tensor": [[1.86, 0, 0.02], [0, 2.74, 0], [-0.26, 0, 2.01]]}, {"site": "P1", "mean": -3.11, "tensor": [[-2.86, 0, -0.2], [0, -3.84, 0], [-0.07, 0, -2.63]]}, {"site": "P2", "mean": -3.04, "tensor": [[-2.8, 0, -0.08], [0, -2.58, 0], [0.24, 0, -3.73]]}, {"site": "P3", "mean": -3.06, "tensor": [[-3.18, 0, 0.08], [0, -3.28, 0], [0.28, 0, -2.72]]}], "infrared_active_frequencies_cm-1": [50, 58, 61, 74, 82, 94, 95, 100, 103, 108, 115, 123, 125, 138, 141, 152, 155, 181, 188, 205, 209, 214, 216, 222, 231, 242, 262, 269, 274, 289, 299, 306], "permittivity_that_each_adds": [0.39, 0.0, 0.05, 0.34, 0.05, 0.18, 0.34, 0.04, 0.05, 0.08, 0.01, 0.02, 0.02, 0.2, 0.75, 0.04, 0.01, 0.51, 0.04, 0.57, 0.59, 0.17, 1.23, 1.18, 0.17, 0.45, 0.21, 0.16, 0.05, 0.05, 0.1, 0.01], "other_optical_frequencies_cm-1": [45, 50, 55, 57, 62, 72, 72, 80, 85, 89, 90, 92, 94, 95, 97, 99, 103, 109, 113, 115, 116, 117, 118, 120, 128, 141, 144, 154, 186, 187, 209, 210, 210, 215, 216, 217, 218, 218, 227, 243, 243, 243, 244, 253, 266, 272, 289, 307, 314], "highest_polar_longitudinal_frequency_cm-1": 317}, "ground_state": {"method": "r²SCAN+rVV10", "program": "dft", "energy_above_hull_meV_per_atom": 0, "magnetic_order": "none"}, "notes_on_the_results": {"notes": ["The least direct gap is only 1.06 eV in r²SCAN+rVV10, whose gaps are usually too narrow, so the electronic permittivity and the figures that grow with it may be too large. In our tests r²SCAN's ε∞ was 7% above measurement in GaAs, but 29% in Cu₂O, whose band edge has d states.", "Of the 8.07 that the ions add to the mean permittivity, 1.23 comes from the vibration at 216 cm⁻¹ (kinetic energy 83% P and 17% Sr), 1.18 from that at 222 cm⁻¹ (78% P and 14% In) and 0.75 from that at 141 cm⁻¹ (81% Sr and 10% P). The lowest vibration that adds 0.1 or more is at 50 cm⁻¹ (83% Sr and 13% P), and adds 0.39. The polar vibrations' mean frequency, weighted by what each adds and taken over inverse squares, is 129 cm⁻¹.", "The lowest optical vibration's kinetic energy is 58% Sr, 24% In and 18% P, and the highest one's 89% P.", "The structure's symmetry forbids piezoelectricity.", "The remaining notes are on the crystal's structure and ground state.", "Learned potentials relaxed some other structures of this formula and put them higher, and DFT didn't calculate them, so one may still be lower.", "At its size, the gap in r²SCAN+rVV10 is typically 20 to 40% too narrow, by our tests, and can be under half the real one."]}, "run_times": {"this_property": ["r²SCAN+rVV10 finite-difference Γ-point phonons with their ground state (28 atoms, 32 k-points): 6.5 min on 16 vCPUs (AMD EPYC).", "r²SCAN DFPT permittivity and Born charges with their ground state (28 atoms, 32 k-points, 108-point k-mesh for the density and further k-points of its own for the field's response): 5.7 min on 16 vCPUs (AMD EPYC).", "Together these used 3.3 vCPU-hours."]}}